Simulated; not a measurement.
{"formula": "BaBi2O6", "space_group": "Fddd", "property": "band gap under pressure", "method": {"name": "r²SCAN, from cells of slightly less and more volume with the shape and atoms relaxed, at 0 K", "program": "dft", "known_error": "In our tests of r²SCAN on nine mostly stiff crystals without moments, the gap's dE/d ln V was on average 1.0 eV from the measured one and its dE/dP 7 meV per GPa, though a soft crystal's error per GPa can be many times that."}, "notes": ["The slopes leave out spin–orbit coupling, which can change them.", "The remaining notes are on the crystal's structure and ground state.", "The gap in r²SCAN is typically 20 to 30% too narrow, by our tests."], "caution": "Some of these results are doubtful; see the notes after them.", "structure": {"origin_choice": 2, "cell": {"a": 7.96, "b": 8.138, "c": 19.291}, "sites": [["Ba", "8a", 0.125, 0.125, 0.125], ["Bi", "16g", 0.125, 0.125, 0.5403], ["O", "16e", 0.4572, 0.125, 0.125], ["O", "32h", 0.087, 0.3695, 0.027]], "relaxed_in": "r²SCAN", "starting_structure": "a guess, made by putting other elements into another crystal's structure, and relaxing or resizing it with learned potentials"}, "values": {"gap_slope_with_pressure_meV_per_GPa": 54.5, "gap_slope_with_log_volume_eV": -4.5, "least_direct_gap_slope_with_log_volume_eV": -4.5, "hydrostatic_bulk_modulus_GPa": 82.5}, "ground_state": {"method": "r²SCAN", "program": "dft", "energy_above_hull_meV_per_atom": 24, "band_gap_eV": 1.61, "band_gap_with_spin_orbit_eV": 1.64, "magnetic_order": "none"}, "notes_on_the_results": {"notes": ["With 2% less and more volume (steps of 0.02 in ln V), and the shape and atoms relaxed, the pressure changes by +1.72 and −1.58 GPa, which is a bulk modulus of 82.5 GPa. Each 1% of volume changes a by 0.30%, b by 0.49% and c by 0.21%.", "The r²SCAN gap changes by +90 meV when squeezed and by −90 meV when stretched, so dE/d ln V is −4.50 eV and dE/dP is 54.5 meV per GPa.", "The gap stays direct, so the least direct gap has nearly the same slope.", "In this method a strain lowers the structure's energy, so it is mechanically unstable, and these results are for it with its symmetry kept.", "The remaining notes are on the crystal's structure and ground state.", "The crystal lies 24 meV per atom above another structure of this formula, one built by analogy with a form of SrBi₂O₆, in space group P-31m."]}, "run_times": {"this_property": ["r²SCAN relaxation in a fixed cell, 6 runs (18 atoms, 147 k-points): from 12 s (1 step) to 25 s (5 steps) on 16 vCPUs (AMD EPYC), summing to 1.8 min.", "r²SCAN single point with band energies, 3 runs (18 atoms, 32 k-points, bands at 41 k-points): 8 to 11 s each on 16 vCPUs (AMD EPYC), summing to 28 s.", "Together these used 35 vCPU-minutes."]}}